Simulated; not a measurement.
{"formula": "FeSe2", "space_group": "Pnnm", "property": "the elastic constants, and the bulk, shear and Young's moduli", "method": {"name": "small strains, starting from the crystal as relaxed in RPBE", "program": "our DFT code", "run_in": "RPBE", "as_run": ["Our DFT code strained the relaxed crystal, in RPBE."], "in_general": "The cell is strained slightly along each independent direction, its atoms are relaxed, and the elastic constants are read from the stresses, in the ground state's own method and magnetic order. The moduli are Hill's means for a dense polycrystal at 0 K. They say how a perfect crystal gives at first, and nothing of when it yields or breaks. Our DFT code, VASP or ABINIT gives the forces and stresses, and our own scripts fit the constants to them. Outside our DFT code they also relax the atoms, and they correct VASP's stress for its cutoff."}, "notes": ["Our DFT code strained the relaxed crystal, in RPBE."], "structure": {"cell": {"a": 4.844, "b": 5.825, "c": 3.629}, "sites": [["Fe", "2a", 0, 0, 0], ["Se", "4g", 0.2179, 0.368, 0]], "relaxed_in": "RPBE", "starting_structure": "a measured one from the Crystallography Open Database"}, "values": {"bulk_modulus_in_GPa": 109, "shear_modulus_in_GPa": 87, "Young's_modulus_in_GPa": 206}, "notes_on_the_results": {"notes": ["Elastic constants in GPa (atoms relaxed under strains of about 1%, x along a and y in the plane of a and b): C₁₁ = 204, C₁₂ = 36.7, C₁₃ = 74.0, C₂₂ = 266, C₂₃ = 36.3, C₃₃ = 216, C₄₄ = 67.0, C₅₅ = 96.3, C₆₆ = 103.", "A polycrystal, by Hill's mean: bulk modulus 109 GPa, shear modulus 87.2 GPa, Young's modulus 206 GPa, Poisson's ratio 0.18."]}, "run_times": {"this_calculation": ["Our DFT code, RPBE relaxation in a fixed cell for the elastic constants, 6 runs (6 atoms, 3,192 k-points, 3 steps): 33 to 77 s each on 16 vCPUs, summing to 5.5 min."]}}